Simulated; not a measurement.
{"material": "amorphous Si₉₁B₉ oxynitride with 90% N", "nominal_atomic_percent": {"B": 3.83, "N": 51.67, "O": 5.74, "Si": 38.75}, "how_its_cells_were_made": "The learned potential PET-MAD-S 1.6 cooled 6 melts of about 101 atoms (starting temperature 3900 to 4300 K) at 110 to 120 K/ps, with its pressure corrected to DFT's, to 45% of their starting temperature, and then to 300 K in a few ps. VASP, in r²SCAN+rVV10 without spin, then relaxed each glass's atoms and volume at 0 K. Springs kept the hot anions from pairing. So fast a quench leaves more disorder than a real glass has, and the composition may really crystallise or unmix.", "caution": "Some of these results are doubtful; see the notes after them.", "cells": 6, "density": {"method": "The volume that VASP's r²SCAN+rVV10 gave after the learned potential's quench.", "known_error": "It was 4% from the measured density (root mean square) in 45 oxide glasses and dense films.", "g_per_cm3": 2.97}, "thermal_conductivity": {"method": "Calculated by the harmonic theory of Allen and Feldman, in r²SCAN+rVV10 without spin, by our plane-wave PAW DFT code. That relaxed each cell's atoms again at its volume, to 0.003 eV/Å, and found its force constants by perturbation theory, at 500 eV and Γ. They were interpolated to 4×4×4 wavevectors, with the long-ranged forces of the Born charges. Those forces are left out in cell 4, where the filled and empty levels at that k-point, which may be a defect's, lie within 0.5 eV, and the levels there are smeared by 0.05 eV. A mode's diffusivity sums its couplings to the others by the heat flux, and we gave that sum's delta function a Gaussian's standard deviation of 1.8 to 1.9 meV, which is four spacings of the lower half of the modes. The modes have Bose–Einstein statistics, and the structure is frozen at every temperature. Anharmonicity, the long free paths of sound waves, any electrons' heat and a film's interfaces are left out.", "known_error": "It usually reads low, and it failed its check on films. For about 55 bulk oxide glasses at room temperature, it gave a median 0.8 of the measured value, and 0.65 to 1.1 for eight in ten. About a quarter of those were measured as diffusivities, which we multiplied by our own heat capacities. For 19 oxide and nitride films the median was 0.8 too, but that range was 0.5 to 1.6, and it predicted the changes between one laboratory's films no better than assuming none. In–Zn and In–Ga–Zn oxides read 0.45 to 0.75, and no oxide of Hf or Zr could be checked. Other temperatures are nearly unchecked, and the cold values can be much lower still, as Si₃N₄'s was at 100 K.", "numerical_tests": "In tests on three to fourteen oxide cells each, other k-points, a higher cutoff or HSE06 moved the value at 300 K by under 2%. Twice the atoms moved Al₂O₃'s by 2%, and SiO₂'s by −1 ± 8%. VASP's force constants, with our own sum, agreed within 3% in two cells.", "cautions": ["Some of these results are doubtful; see the notes after them."], "at_300_k_w_per_m_k": 1.38, "its_standard_error_over_the_cells": 0.03, "by_cell_at_300_k_w_per_m_k": {"1": 1.36, "2": 1.4, "3": 1.45, "4": 1.29, "5": 1.28, "6": 1.5}, "thermal_diffusivity_at_300_k_mm2_per_s": 0.667, "by_temperature_w_per_m_k": {"100 K": 0.482, "150 K": 0.796, "200 K": 1.05, "250 K": 1.24, "300 K": 1.38, "400 K": 1.57, "500 K": 1.69, "600 K": 1.76}, "notes_on_the_results": {"cautions": ["In every cell, halving or doubling the Gaussian changes the value at 100 K by 14 to 21%."]}}, "minimum_thermal_conductivity": {"method": "Cahill and Pohl's formula, for comparison, with the speeds of sound from Voigt's averages of VASP's r²SCAN+rVV10 elastic constants. For those a learned potential proposed how the ions follow a strain.", "known_error": "For about 75 oxides and nitrides, the value at 300 K was a median 1.0 times the measured one, and 0.7 to 1.6 for eight in ten. Such cells' Young's moduli average about a fifth under the measured ones, so the speeds are probably a tenth low.", "longitudinal_and_transverse_speeds_km_per_s": [9.79, 5.66], "at_300_k_w_per_m_k": 1.6, "at_high_temperature_w_per_m_k": 2.4}, "thermodynamics": {"method": "Our harmonic sums over the same r²SCAN+rVV10 modes of our DFT code, at constant volume.", "known_error": "They weren't checked against measurements. They leave out anharmonicity, expansion, the glass transition and the configurational entropy.", "heat_capacity_j_per_g_k": {"100 K": 0.16, "150 K": 0.312, "200 K": 0.456, "250 K": 0.585, "300 K": 0.695, "400 K": 0.863, "500 K": 0.975, "600 K": 1.05}, "vibrational_entropy_at_300_k_j_per_k_and_mole_of_atoms": 9.86, "zero_point_energy_mev_per_atom": 114.0}, "vibrations": {"method": "Our sums over the same harmonic r²SCAN+rVV10 modes and Allen–Feldman diffusivities of our DFT code, with the cells pooled. A participation ratio is 1 where all atoms share a mode's energy equally.", "known_error": "They weren't checked against measurements. In four cells of various glasses, VASP's wavenumbers agreed within about 5 cm⁻¹ (root mean square). So small a cell describes the lowest band poorly, and overstates a localised mode's participation ratio.", "columns": ["per cent of the modes", "their mean diffusivity in mm²/s", "per cent of the conductivity at 300 K", "their mean participation ratio at Γ", "per cent of the infrared intensity at Γ, by the Born charges of cells 1, 2, 3, 5 and 6"], "by_wavenumber_per_cm": {"0 to 100": [0.7, 3.422, 6.8, 0.04, 0.0], "100 to 200": [6.7, 1.058, 18.6, 0.46, 0.5], "200 to 300": [11.0, 0.812, 21.9, 0.49, 1.0], "300 to 400": [12.9, 0.725, 20.5, 0.5, 2.4], "400 to 500": [12.2, 0.603, 14.0, 0.48, 5.8], "500 to 600": [8.7, 0.533, 7.4, 0.46, 6.2], "600 to 700": [9.4, 0.419, 5.2, 0.38, 7.5], "700 to 800": [8.5, 0.232, 2.1, 0.3, 13.0], "800 to 900": [9.0, 0.206, 1.5, 0.24, 23.7], "900 to 1000": [8.7, 0.227, 1.2, 0.22, 19.4], "1000 to 1100": [5.8, 0.229, 0.6, 0.17, 8.8], "1100 to 1200": [3.7, 0.17, 0.2, 0.09, 5.8], "1200 to 1300": [1.8, 0.109, 0.1, 0.05, 2.6], "1300 to 1400": [0.6, 0.058, 0.0, 0.03, 1.9], "1400 to 1500": [0.2, 0.036, 0.0, 0.02, 0.6], "1500 to 1600": [0.1, 0.0, 0.0, 0.02, 0.0], "1800 to 1900": [0.1, 0.045, 0.0, 0.02, 0.4], "1900 to 2000": [0.1, 0.023, 0.0, 0.02, 0.4]}}, "dielectric_response": {"method": "Perturbation theory in r²SCAN+rVV10 by our DFT code, on a shifted 2×2×2 mesh, with the ions' part from the harmonic modes at Γ. One soft mode can dominate that part in a cell, so these are medians over cells 1, 2, 3, 5 and 6.", "known_error": "These weren't themselves checked against measurements. In 356 oxide cells both constants were a median 2% above those of a method in VASP, whose static constant erred by about 25% against measured oxides. That one was 1.6 to 1.8 times too high for five of nine films with much La or Zr, and only 0.4 to 0.6 of the four highest measured constants, those of Nb₂O₅, SrTa₂O₆, LaLuO₃ and a bismuth borate.", "electronic_dielectric_constant": 3.94, "static_dielectric_constant": 8.14, "mean_born_charges_e": {"B": 2.07, "N": -2.4, "O": -2.06, "Si": 3.31}}, "notes_on_the_results": {"caution": ["In these cells, as last relaxed in r²SCAN+rVV10 by our DFT code, boron has only two neighbours within 2 Å at 3 of 23 sites. The learned potential's fast quench often leaves such atoms, which a real glass needn't have. In r²SCAN+rVV10, cells with them typically have a harmonic mode at 1,800 to 2,100 cm⁻¹, which cells without them lack."]}, "run_times": ["r²SCAN+rVV10 relaxation, perturbation theory with a field and Allen–Feldman sums in our DFT code, 5 runs (99 to 101 atoms): 327 to 392 s each on 16 vCPUs (AMD EPYC).", "r²SCAN+rVV10 relaxation, perturbation theory and Allen–Feldman sums in our DFT code (103 atoms): 256 s on 16 vCPUs (AMD EPYC)."]}